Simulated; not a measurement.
{"film": "amorphous WO₃", "guest": "Mn", "charge": "+3", "method": "Plane-wave PAW DFT in our DFT code, at Γ, in fixed periodic cells with one added atom of the guest. Many starts were proposed by a learned potential, and r²SCAN found every structure here, with a cutoff of 330 eV, coarse grids and a held total spin. Energies are single points at those structures, with a free spin and the program's search for lower electronic states, in r²SCAN, r²SCAN+rVV10 and PBEsol at 570 eV, and in HSE06 and DD-PBE0 at 510 eV. (The cutoffs are smooth, and the program's warnings quote their upper ends, 10% higher.) Another method may prefer another site, spin or path than r²SCAN's. DD-PBE0 is PBE0 with 1/ε∞ of exact exchange, here 0.29. A full shell with a wide gap was tested for a magnetic state only in r²SCAN. There is no spin–orbit coupling, and no thermal or zero-point term. A cell's highest filled and lowest empty Kohn–Sham levels are given where they lie at the guest, shifted for its images, which can put them outside the gap.", "cells": "The film is modelled by 6 periodic cells, with no surface, which were chosen from 7 for a low energy and a wide gap. First the learned potential PET-MAD-S 1.6 quenched them from the melt at a median rate of about 70 K/ps, with springs to keep hot anions from pairing. r²SCAN, in an earlier build of our DFT code, then aged each by keeping whichever of over 100 local disturbances lowered it, and r²SCAN+rVV10 relaxed it to zero stress. The cells that are wide enough to use are open ones, with large voids and many terminal O. This record uses 2 of them.", "check_against_measurements": "This film and charge haven't been checked. In the method's main check, which it missed, singly charged ions' barriers in SiO₂ and As₂Se₃ were about a quarter too low. Six looser comparisons were from 56% too low to 31% too high, and four disputed or doubtful measurements were missed by factors of 2 to 9.", "known_errors": "Cells' barriers scatter by a median 21% of their mean. A missed chain leaves a barrier too high, and a missed site too low. Searched twice as hard from another seed, 11 barriers under 2.8 eV moved by a mean of 7% (37% at worst). Higher ones are usually too high: 11 moved by a mean of 12% (39% at worst), mostly downwards. The RPA, at r²SCAN's structures, differed from 113 full shells' barriers by a mean of 4%, and VASP's r²SCAN from 14 barriers by 1%. In cells four times as large, 9 barriers at charge +1 moved by a mean of 1.4%, and 3 other saddles weren't found again. Real films have rarer and deeper traps, and other defects, than a few small cells do.", "film_alone": {"atoms_in_a_cell": {"O": 81, "W": 27}, "density_g_per_cm3": 5.0, "gap_at_Γ_eV": {"r²SCAN": 2.71, "r²SCAN+rVV10": 2.71, "PBEsol": 2.35, "HSE06": 3.7, "DD-PBE0": 4.81}}, "definitions": "A cell's barrier is the highest top on the lowest chain of hops found that takes the guest from its lowest site to a site at least 10 Å away, and counts from the lowest site. The search, in r²SCAN, pulled the guest from the low sites in many directions, ran elastic bands between some of them, converged the saddles that mattered, and relaxed to both sides of each. The other methods were run only at the first site and r²SCAN's one or two highest tops, so they can miss their own highest. It's that atom's own barrier, with no field and no other defect. The charge is the whole cell's, and the barrier has no correction for its images. The film's strain energy is that of its atoms as they stand, with the guest taken away, over the untouched film. Its lasting change compares the last site with the first, each emptied and relaxed. Two of the film's atoms count as bonded up to 0.33 Å over their covalent radii's sum, unless both are Si, Ge, B or P and they share two or more N, O or C neighbours. A bond is listed as broken or made only if their distance also changes by over 0.5 Å, and a metal's contacts with metals, Si or Ge aren't listed.", "this_charge's_mean_energy_over_the_stablest_at_mid-gap_eV": {"r²SCAN": 0.0, "HSE06": 0.2}, "methods_spread_percent_of_r²SCAN's": 8, "methods_agree_on_the_cells'_order": true, "by_cell": {"cell 1": {"search": "8 paths that a learned potential proposed, 229 pulls and 20 bands met 259 sites and 29 converged saddles, in 18,513 force calls, of which the last 1,044 gained little or nothing.", "r²SCAN": {"lowest_site": {"film's_bonds_changed": {"broken": {"W–O": 11}, "made": {"W–O": 14}}, "neighbours_Å": "O 1.87, O 1.93, O 1.93, O 1.97, O 2.10", "guest's_Bader_charge_e": 1.85, "cell's_moment_μB": 4.0, "guest's_Hirshfeld_moment_μB": 3.64, "highest_filled_level": {"over_the_film's_valence_edge_eV": -0.15, "share_on_the_guest": 0.52}, "lowest_empty_level": {"over_the_film's_valence_edge_eV": 2.09, "share_on_the_guest": 0.4}, "film's_strain_energy_eV": 2.44, "atoms_within_3.6_Å_of_the_guest_xyz": "O 0.66 -1.72 -0.30; O -0.19 1.90 0.24; O -0.21 -0.13 -1.92; O 1.16 -0.22 1.58; O -1.69 -0.61 1.09; W 2.32 -1.61 0.73; W 0.23 -1.77 -2.52; O -0.97 1.38 2.69; W -0.45 2.84 1.73; O 3.33 -0.60 -0.16; W -1.81 -1.19 2.74"}, "highest_top": {"distance_from_the_lowest_site_Å": 8.3, "film's_bonds_changed_since_then": {"broken": {"W–O": 3}, "made": {"W–O": 2}}, "neighbours_Å": "O 1.83, O 1.83, O 1.93, O 2.31", "guest's_Bader_charge_e": 1.78, "cell's_moment_μB": 4.0, "guest's_Hirshfeld_moment_μB": 3.7, "lowest_empty_level": {"over_the_film's_valence_edge_eV": 1.05, "share_on_the_guest": 0.53}, "film's_strain_energy_eV": 2.9, "atoms_within_3.6_Å_of_the_guest_xyz": "O -1.55 -0.87 0.42; O 0.84 -1.19 1.11; O 0.82 1.56 0.78; O 2.20 -0.13 -0.69; O -2.36 1.48 -0.40; W 2.71 -0.23 1.28; O 0.03 2.41 -1.82; O -0.61 -0.22 3.01; W -0.64 -2.03 2.24; W -3.16 -0.24 -0.56; O -2.42 -0.65 -2.13; W 1.22 3.10 -0.13; O -0.75 3.49 0.33; O 2.43 2.35 -1.23"}, "hops": [{"top_eV": 2.71, "top_is": "the highest point of a pull or a band, as no saddle converged", "neighbours_at_the_top_Å": "O 1.81, O 1.98, O 2.05, O 2.25, O 2.47", "next_site_eV": 1.22, "neighbours_there_Å": "O 1.88, O 1.88, O 1.89, O 1.92", "guest_moves_Å": 0.4, "film's_largest_move_Å": 3.4, "lesser_sites_passed": 3}, {"top_eV": 2.98, "top_is": "the highest point of a pull or a band, as no saddle converged", "neighbours_at_the_top_Å": "O 1.82, O 1.89, O 2.13", "next_site_eV": 1.38, "neighbours_there_Å": "O 1.85, O 1.87, O 1.89, O 1.93", "guest_moves_Å": 4.0, "film's_largest_move_Å": 1.8, "lesser_sites_passed": 4}, {"top_eV": 2.72, "neighbours_at_the_top_Å": "O 1.80, O 1.86, O 1.91, O 2.19", "next_site_eV": 1.65, "neighbours_there_Å": "O 1.85, O 1.85, O 1.92, O 1.95", "guest_moves_Å": 1.9, "film's_largest_move_Å": 1.1, "lesser_sites_passed": 1}, {"top_eV": 3.18, "top_is": "the highest point of a pull or a band, as no saddle converged", "neighbours_at_the_top_Å": "O 1.76, O 1.84, O 1.84, O 2.13", "next_site_eV": 1.24, "neighbours_there_Å": "O 1.81, O 1.84, O 1.91, O 1.96", "guest_moves_Å": 2.6, "film's_largest_move_Å": 0.8}, {"neighbours_at_the_top_Å": "O 1.83, O 1.83, O 1.93, O 2.31", "next_site_eV": 1.14, "neighbours_there_Å": "O 1.84, O 1.88, O 1.89, O 2.08, O 2.10", "guest_moves_Å": 4.9, "film's_largest_move_Å": 1.7, "lesser_sites_passed": 4}, {"top_eV": 2.41, "neighbours_at_the_top_Å": "O 1.78, O 1.86, O 1.95, O 2.59", "next_site_eV": 1.97, "neighbours_there_Å": "O 1.84, O 1.92, O 1.93, O 1.96, O 2.35, O 2.50", "guest_moves_Å": 2.1, "film's_largest_move_Å": 1.0}], "film's_bonds_changed_at_the_end": {"broken": {"W–O": 4}, "made": {"W–O": 2}}, "lasting_change_in_the_film_eV": 0.32}}, "cell 2": {"search": "8 paths that a learned potential proposed, 234 pulls and 8 bands met 232 sites and 36 converged saddles, in 18,544 force calls, of which the last 2,706 gained little or nothing.", "r²SCAN": {"lowest_site": {"film's_bonds_changed": {"broken": {"W–O": 11}, "made": {"W–O": 10}}, "neighbours_Å": "O 1.84, O 1.89, O 1.91, O 1.94, O 2.16", "guest's_Bader_charge_e": 1.9, "cell's_moment_μB": 4.0, "guest's_Hirshfeld_moment_μB": 3.61, "lowest_empty_level": {"over_the_film's_valence_edge_eV": 1.81, "share_on_the_guest": 0.41}, "film's_strain_energy_eV": 3.06, "atoms_within_3.6_Å_of_the_guest_xyz": "O 0.68 -1.71 -0.04; O 0.57 0.27 1.78; O -0.18 0.17 -1.89; O -0.23 1.91 -0.17; O -2.07 -0.56 0.27; W -0.38 1.91 -2.22; W 1.93 0.19 2.93; W 1.60 -3.14 -0.70"}, "highest_top": {"distance_from_the_lowest_site_Å": 3.5, "film's_bonds_changed_since_then": {"broken": {"W–O": 10}, "made": {"W–O": 12}}, "neighbours_Å": "O 1.79, O 1.84, O 1.94", "guest's_Bader_charge_e": 1.77, "cell's_moment_μB": 4.0, "guest's_Hirshfeld_moment_μB": 3.8, "lowest_empty_level": {"over_the_film's_valence_edge_eV": 1.09, "share_on_the_guest": 0.48}, "film's_strain_energy_eV": 4.78, "atoms_within_3.6_Å_of_the_guest_xyz": "O 1.35 0.23 1.15; O -0.58 -1.20 1.26; O -1.56 0.60 -0.98; O 0.94 2.54 -0.16; W 0.40 0.19 2.77; O 0.11 -3.15 -0.55; O -1.28 0.96 2.79; W -0.14 -3.25 1.29; O 1.75 -2.58 1.64"}, "hops": [{"top_eV": 2.15, "neighbours_at_the_top_Å": "O 1.88, O 1.89, O 1.92, O 2.16, O 2.46", "next_site_eV": 0.79, "neighbours_there_Å": "O 1.85, O 1.88, O 1.90, O 1.98", "guest_moves_Å": 3.8, "film's_largest_move_Å": 2.7, "lesser_sites_passed": 5}, {"top_eV": 3.5, "top_is": "the highest point of a pull or a band, as no saddle converged", "neighbours_at_the_top_Å": "O 2.00, O 2.03, O 2.04, O 2.56", "next_site_eV": 0.88, "neighbours_there_Å": "O 1.84, O 1.87, O 1.88, O 1.91, O 2.28", "guest_moves_Å": 5.2, "film's_largest_move_Å": 3.2, "lesser_sites_passed": 5}, {"top_eV": 3.52, "neighbours_at_the_top_Å": "O 1.75, O 1.88, O 2.09, O 2.12", "next_site_eV": 2.57, "neighbours_there_Å": "O 1.88, O 1.93, O 1.94, O 1.99, O 2.13", "guest_moves_Å": 5.2, "film's_largest_move_Å": 2.0, "lesser_sites_passed": 6}, {"neighbours_at_the_top_Å": "O 1.79, O 1.84, O 1.94", "next_site_eV": 2.38, "neighbours_there_Å": "O 1.84, O 1.88, O 1.98, O 2.04, O 2.06", "guest_moves_Å": 5.2, "film's_largest_move_Å": 2.7, "lesser_sites_passed": 7}, {"top_eV": 3.55, "top_is": "the highest point of a pull or a band, as no saddle converged", "neighbours_at_the_top_Å": "O 1.84, O 1.87, O 1.93, O 2.19, O 2.24", "next_site_eV": 1.57, "neighbours_there_Å": "O 1.88, O 1.93, O 1.93, O 1.98, O 2.11", "guest_moves_Å": 5.0, "film's_largest_move_Å": 2.0, "lesser_sites_passed": 6}, {"top_eV": 3.54, "neighbours_at_the_top_Å": "O 1.90, O 1.99", "next_site_eV": 2.01, "neighbours_there_Å": "O 1.85, O 1.89, O 1.90, O 2.08, O 2.10", "guest_moves_Å": 4.5, "film's_largest_move_Å": 2.1, "lesser_sites_passed": 5}], "film's_bonds_changed_at_the_end": {"broken": {"W–O": 8}, "made": {"W–O": 8}}, "lasting_change_in_the_film_eV": 0.69}}}, "doubts": ["Some of these results are doubtful; see the notes after them."], "notes_on_the_results": {"doubts": ["In cell 1 the guest leaves the film damaged, so a lower way probably exists, which may be a collective one.", "The search in cell 1 was still finding lower chains or sites near its end.", "In cell 2 the guest leaves the film damaged, so a lower way probably exists, which may be a collective one."]}, "run_times": ["further relaxations at one charge, in r²SCAN at the searches' cutoff, in our DFT code, 2 runs (109 atoms): 233 to 273 s each on one H100.", "a stretch of the search for hops, in r²SCAN at the searches' cutoff, in our DFT code, 4 runs (109 atoms): 837 to 3,119 s each on one H100.", "searches for saddles and their ends with a learned potential, and not DFT, 4 runs (109 atoms): 643 to 902 s each on one shared H100.", "saddles from proposed paths, in r²SCAN at the searches' cutoff, in our DFT code, 2 runs (109 atoms): 423 to 505 s each on one H100.", "bands that could complete a lower chain, in r²SCAN at the searches' cutoff, in our DFT code (109 atoms): 72 s on one H100.", "single points in r²SCAN, with the search for lower states, in our DFT code, 8 runs (108 to 109 atoms): 281 to 1,075 s each on 8 vCPUs (AMD EPYC 9755).", "single points in r²SCAN, then r²SCAN+rVV10, then PBEsol, with the search for lower states, in our DFT code, 4 runs (109 atoms): 364 to 444 s each on 8 vCPUs (AMD EPYC 9755).", "single points in HSE06, then DD-PBE0, with the search for lower states, in our DFT code, 4 runs (109 atoms): 38 to 45 s each on one H100.", "relaxations of the film with the guest taken out, in r²SCAN at the searches' cutoff, in our DFT code, 2 runs (108 atoms): 712 to 729 s each on 4 vCPUs (AMD EPYC 9755)."]}